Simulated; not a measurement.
{"formula": "Ba2SiSe5", "space_group": "Cm", "property": "band gap under pressure", "method": {"name": "r²SCAN+rVV10, from cells of slightly less and more volume with the shape and atoms relaxed, at 0 K", "program": "dft", "known_error": "In our tests of r²SCAN on nine mostly stiff crystals without moments, the gap's dE/d ln V was on average 1.0 eV from the measured one and its dE/dP 7 meV per GPa, though a soft crystal's error per GPa can be many times that."}, "notes": ["The remaining notes are on the crystal's structure and ground state.", "The gap in r²SCAN+rVV10 is typically 20 to 30% too narrow, by our tests."], "values": {"gap_slope_with_pressure_meV_per_GPa": null, "gap_slope_with_log_volume_eV": null, "least_direct_gap_slope_with_log_volume_eV": 2.67, "hydrostatic_bulk_modulus_GPa": 31.5}, "structure": {"cell": {"a": 8.641, "b": 10.476, "c": 7.072, "beta": 130.83}, "sites": [["Ba", "4b", 0, 0.2386, 0], ["Si", "2a", 0.1304, 0, 0.6521], ["Se", "2a", 0.3118, 0, 0.0674], ["Se", "2a", 0.3474, 0, 0.5579], ["Se", "2a", 0.6891, 0, 0.9431], ["Se", "4b", 0.4771, 0.3085, 0.5077]], "relaxed_in": "r²SCAN+rVV10", "starting_structure": "a calculated one from the Alexandria database"}, "ground_state": {"method": "r²SCAN+rVV10", "program": "dft", "energy_above_hull_meV_per_atom": 88, "band_gap_eV": 1.17, "magnetic_order": "none"}, "notes_on_the_results": {"notes": ["With 2% less and more volume (steps of 0.02 in ln V), and the shape and atoms relaxed, the pressure changes by +0.66 and −0.60 GPa, which is a bulk modulus of 31.5 GPa. Each 1% of volume changes a by 0.22%, b by 0.26% and c by 0.20%, and the angles too.", "The r²SCAN+rVV10 gap changes by −55 meV when squeezed and by +67 meV when stretched. Those make no single slope, as the bottom of the conduction bands moves to another k-point when stretched. The squeezed side alone gives a dE/d ln V of 2.75 eV and the stretched side 3.33, and neither counts as a result.", "The least direct gap changes by −51 meV when squeezed and by +56 meV when stretched, so its dE/d ln V is 2.67 eV and its dE/dP is −84.6 meV per GPa."]}, "run_times": {"this_property": ["r²SCAN+rVV10 relaxation in a fixed cell, 9 runs (8 atoms, 168 k-points): from 18 s (3 steps) to 30 s (6 steps) on 16 vCPUs (AMD EPYC), summing to 3.6 min.", "r²SCAN+rVV10 single point with band energies, 3 runs (8 atoms, 45 k-points): from 26 s to 28 s (both of those: bands at 64 k-points) on 4 vCPUs, summing to 80 s.", "Together these used 63 vCPU-minutes."]}}